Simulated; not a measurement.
{"formula": "La8AgZn2", "space_group": "C2/m", "property": "optical response and colour of a metal", "method": {"name": "r²SCAN", "program": "dft", "known_error": "In our tests on 21 metals, its reflectance near 633 nm missed the measured one by 4 percentage points in the median, but by 19 to 28 in copper, TiN and AuAl₂, and in an earlier test by 38 in VN."}, "notes": ["The spectrum is that of independent particles, without local fields or spin–orbit coupling. The free electrons' damping isn't calculated, but taken as 0.1 eV. The transitions between bands are smeared by 0.1 eV, and their lifetimes, which would smooth peaks and dips, are left out.", "A reflectance is a flat surface's at normal incidence, and the colour is that of its mirror reflection in daylight. They and ε are means over polarisations. The film is free-standing and has that mean ε, and the sunlight is AM1.5G. The sphere is far smaller than the wavelength, and a value for a range is a mean over photon energy.", "r²SCAN misplaces the f levels of La, so the transitions from or to them are unreliable.", "The lowest plasmon is taken as the first energy at which ε₁ rises through zero with an ε₂ under 2, or under 5 if that zero is sharp. The strongest peak of energy loss can lie far higher. Over 8 eV ε₁ often grazes zero, so the plasmon can be many eV wide, and another zero could have counted. Its energy hasn't been tested against measurement."], "values": {"unscreened_plasma_energy_of_free_electrons_eV": 2.4, "least_unscreened_plasma_energy_over_polarisations_eV": 2.16, "polarisation_of_plasmon_and_onset": "in the direction in which the crystal conducts best", "lowest_plasmon_eV": 10.6, "interband_onset_eV": null, "reflectance_percent": {"450 nm": 65, "550 nm": 70, "633 nm": 68, "650 nm": 68}, "permittivity_at_633_nm": {"ε1": -13, "ε2": 24}, "interband_ε2": {"0.5 eV": 98, "0.75 eV": 65, "1 eV": 51, "1.25 eV": 41, "1.5 eV": 35, "2 eV": 23, "3 eV": 8.2, "5 eV": 4.1}, "plasmonic_quality_−ε1/ε2_at_633_nm": 0.56, "colour_CIELAB": {"L*": 87, "a*": -2, "b*": 3, "C*": 4}, "sunlight_absorbed_by_an_opaque_piece_percent": 32, "daylight_through_a_10_nm_film_percent": 21, "width_of_hyperbolic_range_eV": 0.0, "absorption_of_a_small_sphere_in_water_um2_per_um3": {"400 to 700 nm": 17, "700 to 1350 nm": 3.7}, "mean_interband_ε2_from_800_to_2500_nm": 54}, "structure": {"cell": {"a": 18.869, "b": 5.348, "c": 7.016, "beta": 102}, "sites": [["La", "4i", 0.0897, 0, 0.4521], ["La", "4i", 0.1645, 0, 0.9555], ["La", "4i", 0.3016, 0, 0.6891], ["La", "4i", 0.4708, 0, 0.2313], ["Ag", "2a", 0, 0, 0], ["Zn", "4i", 0.3071, 0, 0.2616]], "relaxed_in": "r²SCAN", "starting_structure": "a calculated one from the Alexandria database"}, "ground_state": {"method": "r²SCAN", "program": "dft", "energy_above_hull_meV_per_atom": 19, "magnetic_order": "none"}, "notes_on_the_results": {"notes": ["The free electrons' plasma energy is 2.40 eV (2.6 along b, 2.4 at 13° from c and 2.2 at 25° from a). The plasmon is given for light polarised in the direction in which the crystal conducts best. That polarisation's ε₁ first rises through zero at 0.86 eV, but with an ε₂ of 51 that is too damped to count as a plasmon. The lowest zero that is sharp, or has little loss, is the plasmon at 10.60 eV.", "For light polarised in the direction in which the crystal conducts best, the ε₂ of the transitions between bands is already over 1 at 0.3 eV, the lowest energy that is looked at, so no onset is given. A clear window, in which it stays under 1 just above the plasmon, is looked for only where the plasmon lies under 5 eV.", "At 633 nm, depending on the polarisation, the reflectance runs from 67 to 69%, a contrast of 2 points.", "The absorption of a small sphere of it in water has no strong, clear peak between 0.5 and 5 eV, but rises to 126 μm² per μm³ by 5 eV. The sphere's plasmon needs ε₁ near −3.5 and a small ε₂.", "From 0.86 eV to 0.97 eV, ε₁ is negative for one polarisation and positive for another. But to count as hyperbolic it has to be larger in size than ε₂ in both, and no such range is 0.05 eV wide. Within that stretch it comes nearest at 0.92 eV, where ε is −16 + 57i at 31° from c and 0.89 + 51i along b."]}, "run_times": {"this_property": ["r²SCAN single point with independent-particle optics (11 atoms, 196 k-points, 256 bands, k·p interpolation between the k-points): 65 s on 16 vCPUs (AMD EPYC)."]}}